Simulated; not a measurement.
{"capacitor": "A film of polar (Pca2₁) Hf₀.₅Zr₀.₅O₂ (001), 8 cation planes thick, at the polar bulk's lattice, between Zr(0001) electrodes", "model": "It's a periodic stack at 0 K, which starts as one domain with abrupt, coherent interfaces, though the search may move their outermost anions. One slab of the electrode joins the film's top to the next image's bottom, which shorts the capacitor. The cell's area is 79.2 Å², each plane has 6 of the film's cations, and the electrodes are strained onto it. The alloy is one ordered arrangement, with the same composition in every layer, so its gap can differ from a random alloy's. Unless a change is named, the film starts stoichiometric, with each face ending in half of a plane of O, one for each outermost cation. Polarisation is counted from the cubic fluorite's, with every O kept between its two planes of cations.", "method": "Plane-wave PAW DFT in VASP 6.6.1 at 520 eV, with 2 irreducible k-points, Gaussian smearing of 0.15 eV and no spin. For each face the learned potential PET-MAD proposed structures, from a basin-hopping search of the registry and the outermost atoms' places, at one orientation of the electrode. Where it found several low ones, they were ranked by three DFT steps each, in a film of 6 cation planes whose middle was held as in the bulk. The whole stack's atoms and its third cell vector were then relaxed in r²SCAN+rVV10, with PET-MAD proposing the steps. Every other method is a single point on that structure. A barrier is the distance from the Fermi level to the film's band edge, extrapolated to its outermost cations along the straight line of the electrostatic potential at its middle's atoms, whose slope is the field. In a polar (001) fluorite that line is fitted with a tail from each face, which falls to 31% a plane, so its field is the one that the middle would have without the faces' distortions. r²SCAN+rVV10's edges are those of a crystal that repeats the film's middle, on a Γ-centred mesh and without spin–orbit coupling. Each other method's edges are those, moved by its difference from r²SCAN+rVV10 in the bulk. r²SCAN+rVV10, PBEsol, LDA and RPBE, whose gaps are too small, are each self-consistent in the whole stack, as is TASK, whose gap is wider. The values with HSE06's edges keep r²SCAN+rVV10's potential and Fermi level in the stack. The polarisation is the Berry phase of the crystal that repeats the middle, and the displacement field adds the electrons' response to the film's field, by PBEsol's optical permittivity. A layer's offset is null where it lacks a fifth or more of the bulk's anions. A contact is a pair within 1.2 times the sum of its covalent radii, and isn't a bond where anions lie between two metals.", "known_errors": "These ideal interfaces miss our marks against measured ones, which are rough, oxidised and full of defects. Our 52 barriers with HSE06's edges are a mean of 0.6 eV (28%) off, counting three that we couldn't calculate as wholly wrong, and their changes between electrodes 0.47 eV (94%), with 71% of signs right. In GaN the Fermi level always came out too near the valence band, by up to 1.2 eV. In our own tests, HSE06 in the whole stack differed from its edges alone by a mean of 0.15 eV, and by up to 0.7 (25%). An electrode twice as thick moved two stacks' barriers by up to 0.07 eV (3%), and Quantum ESPRESSO matched VASP's PBEsol barriers to a mean of 0.01 eV (under 1%). The barriers' changes on switching also miss our mark. Eight are a mean of 0.7 eV (130%) from measured ones, which is worse than guessing no change. SrRuO₃'s screening length on BaTiO₃ is 2.1 and 3.4 times two measured ones. An electrode twice as thick moved two stacks' changes by 0.05 eV (14 and 10%). Faces of nearly the same energy can have very different barriers, and the search can miss a lower one. Between HfO₂, Hf₀.₅Zr₀.₅O₂ and ZrO₂ on one electrode, beyond the usual shift between those films, 30% of the barriers differed by over 0.25 eV (14% of their mean), and the worst by 2.5 eV, which can reverse the change on switching. So such a difference may come from the face that was found, and not from the film or electrode.", "numerical_checks": "The relaxation took 11 DFT points, and left a largest force of 0.019 eV/Å. With the faces' tails fitted, r²SCAN+rVV10's voltage across the film, as the top's barrier less the bottom's, is 0.60 V, where a plain line gives 0.45. A single point with spin ended with no moment over 0.05 µB. A finer k-mesh moves PBEsol's barriers by up to 0.006 eV (0.1% of its gap), and the voltage across the film from 0.583 to 0.584 V (by 0%).", "doubts": ["The electrode is strained by up to 6.6%.", "Some of these results are doubtful; see the notes after them."], "the_film's_bulk": {"lattice": "stress-free", "atoms_in_its_cell": 12, "that_cell's_r²SCAN+rVV10_edges_A": [5.245, 5.035, 5.057], "angles_deg": [90.0, 90.0, 90.0], "gaps_eV": {"r²SCAN+rVV10": 4.59, "PBEsol": 4.03, "LDA": 3.97, "RPBE": 4.14, "TASK": 5.33, "HSE06": 5.75}, "the_polar_phase's_r²SCAN+rVV10_polarisation_across_the_film_uC_per_cm2": 54.7, "its_PBEsol_optical_permittivity": 5.22}, "the_electrodes": {"crystal": "hcp Zr", "face": "Zr(0001)", "r²SCAN+rVV10_bulk_a_b_c_A": [3.236, 3.236, 5.14], "principal_strains_to_fit_the_film_percent": [-6.4, -6.6], "atomic_planes": 4, "atoms_in_its_first_plane": {"Zr": 10}}, "on_switching": {"about": "The downward state is the upward one inverted. Each polarity has its own lowest interfaces, so these include any change in their bonding or registry, which a real electrode may not follow. The effective screening length is ε₀ times the barrier's change over the displacement field's, and is negative where that bonding outweighs the imperfect screening.", "either_electrode": {"electron_barrier_with_the_polarisation_pointing_away_less_towards_it_eV": {"r²SCAN+rVV10": -0.6, "PBEsol": -0.58, "LDA": -0.59, "RPBE": -0.58, "TASK": -0.57, "the_methods_agree_in_sign": "yes", "PBEsol_on_a_finer_k-mesh": -0.58}, "r²SCAN+rVV10_effective_screening_length_A": -0.042}}, "polarised_upwards": {"outcome": "It stays polar, with 111% of the bulk's polarisation across its middle.", "between_the_outermost_cation_planes_A": 17.53, "barriers_at_the_bottom_and_top_eV": {"HSE06's edges on r²SCAN+rVV10's line-up": {"for_electrons": [1.26, 1.86], "for_holes": [4.5, 3.91]}, "r²SCAN+rVV10": {"for_electrons": [0.84, 1.44], "for_holes": [3.77, 3.17]}, "PBEsol": {"for_electrons": [0.66, 1.25], "for_holes": [3.37, 2.79]}, "LDA": {"for_electrons": [0.6, 1.2], "for_holes": [3.39, 2.79]}, "RPBE": {"for_electrons": [0.71, 1.29], "for_holes": [3.44, 2.86]}, "TASK": {"for_electrons": [1.12, 1.69], "for_holes": [4.22, 3.65]}, "PBEsol_on_a_finer_k-mesh": {"for_electrons": [0.67, 1.25], "for_holes": [3.37, 2.79]}}, "upward_field_in_the_film_MV_per_cm": {"r²SCAN+rVV10": 3.4, "PBEsol": 3.3, "LDA": 3.4, "RPBE": 3.3, "TASK": 3.2}, "r²SCAN+rVV10_in_the_middle": {"upward_polarisation_of_its_structure_at_no_field_uC_per_cm2": 60.7, "upward_displacement_field_uC_per_cm2": 62.3, "strain_across_the_film_percent": -0.3}, "r²SCAN+rVV10_cation_planes_from_the_bottom": {"height_A": [0.0, 2.48, 5.01, 7.53, 10.06, 12.57, 15.08, 17.53], "cations'_offset_above_their_layer's_anions_A": [null, 0.32, 0.32, 0.32, 0.32, 0.32, 0.33, null], "that_offset_in_the_bulk_A": [0.29, 0.29, 0.29, 0.29, 0.29, 0.29, 0.29, 0.29], "states_at_the_Fermi_level_per_eV_and_cation": [0.19, 0.0086, 0.00066, 9.8e-05, 0.00014, 0.0017, 0.02, 0.25], "cations'_mean_Bader_charge_e": [2.23, 2.66, 2.67, 2.67, 2.67, 2.67, 2.66, 2.0]}, "r²SCAN+rVV10_interfaces": {"bottom": {"outermost_cations_to_the_electrode's_first_plane_A": 2.8, "that_plane's_buckling_A": 1.2, "outermost_non-metals'_heights_beyond_those_cations_A": {"O": [1.31, 1.32, 1.49, 1.52, 1.7, 1.76]}, "contacts_from_the_film_to_the_electrode": [{"pair": "O–Zr", "per_nm2": 25.2, "shortest_and_mean_A": [2.14, 2.3]}, {"pair": "Hf–Zr", "per_nm2": 13.9, "shortest_and_mean_A": [3.06, 3.44]}, {"pair": "Zr–Zr", "per_nm2": 13.9, "shortest_and_mean_A": [3.08, 3.43]}], "Bader_charge_of_the_electrode's_nearer_half_e_per_nm2": 6.34, "outermost_non-metals'_mean_Bader_charges_e": {"O": -1.4}, "search": "PET-MAD relaxed 192 structures, and DFT tried 4. In J/m² over the chosen one they had 0.00, 0.03, 0.05, 0.09 in r²SCAN+rVV10, roughly, and 0.00, 0.04, 0.06, 0.10 on PET-MAD."}, "top": {"outermost_cations_to_the_electrode's_first_plane_A": 2.66, "that_plane's_buckling_A": 1.01, "outermost_non-metals'_heights_beyond_those_cations_A": {"O": [0.03, 0.08, 0.71, 0.76, 1.2, 1.24]}, "contacts_from_the_film_to_the_electrode": [{"pair": "O–Zr", "per_nm2": 15.1, "shortest_and_mean_A": [2.18, 2.28]}, {"pair": "Zr–Zr", "per_nm2": 18.9, "shortest_and_mean_A": [3.05, 3.53]}, {"pair": "Hf–Zr", "per_nm2": 16.4, "shortest_and_mean_A": [3.09, 3.43]}], "Bader_charge_of_the_electrode's_nearer_half_e_per_nm2": 3.13, "outermost_non-metals'_mean_Bader_charges_e": {"O": -1.39}, "search": "PET-MAD relaxed 192 structures, and DFT tried 4. In J/m² over the chosen one they had 0.19, 0.16, 0.29, 0.00 in r²SCAN+rVV10, roughly, and -0.18, -0.16, -0.16, 0.00 on PET-MAD."}}, "r²SCAN+rVV10_structure": {"formula": "O96Hf24Zr64", "cell_A": [[5.245, 0.0, 0.0], [0.005, 15.105, 0.0], [2.167, 6.925, 31.288]], "only_these_atoms_are_printed": "those from 0.7 Å inside the outermost cations' planes to 3.7 Å outside", "atoms_x_y_z_A": "Zr 0.52 11.49 -3.18; Zr 3.13 12.98 -3.15; Zr 0.43 5.28 -3.08; Zr 3.05 6.77 -3.06; Zr 0.29 8.34 -2.96; Zr 2.99 9.99 -2.96; Zr 2.98 3.73 -2.80; Zr 0.37 14.51 -2.79; Zr 0.13 2.44 -1.98; Zr 2.75 0.73 -1.98; O 4.15 11.37 -1.76; O 1.41 6.93 -1.70; O 3.79 8.52 -1.52; O 1.18 9.75 -1.49; O 3.90 14.06 -1.32; O 1.25 4.22 -1.31; Zr 2.30 7.99 -0.09; Hf 4.96 10.37 -0.09; Zr 2.43 13.00 -0.04; Hf 5.06 5.34 -0.02; Hf 5.02 0.20 0.10; Zr 2.38 2.97 0.12; O 3.11 1.08 0.46; O 0.46 2.07 0.49; O 3.28 6.33 0.60; O 0.63 12.00 0.64; O 3.23 11.31 0.69; Hf 0.15 3.07 17.47; Hf 0.05 12.99 17.47; Zr 2.74 5.25 17.50; Zr 2.64 10.37 17.55; Zr 2.65 0.40 17.56; O 4.63 11.07 17.56; O 2.01 12.32 17.61; Hf 0.02 7.91 17.62; O 3.88 1.93 18.24; O 1.21 6.39 18.29; O 1.31 1.56 18.73; O 3.91 6.79 18.77; Zr 2.50 3.17 19.72; Zr 5.10 5.16 19.73; Zr 4.77 10.93 19.77; Zr 2.13 12.46 19.80; Zr 4.88 1.64 20.16; Zr 2.21 6.62 20.22; Zr 4.65 13.85 20.54; Zr 1.98 0.07 20.56; Zr 4.42 8.26 20.67; Zr 1.81 9.49 20.73"}}, "notes_on_the_results": {"doubts": ["In this stack, the bottom electrode's planes 1, 2 and 3, counted from the film, rearranged, with atoms up to 0.5 Å (rms) from its crystal's sites.", "In this stack, the top electrode's planes 1, 2 and 3, counted from the film, rearranged, with atoms up to 0.5 Å (rms) from its crystal's sites."]}, "run_times": ["r²SCAN+rVV10 relaxation of the film's bulk crystal in VASP (12 atoms): 974 s on 32 vCPUs (AMD EPYC).", "r²SCAN+rVV10, PBEsol, LDA, RPBE, TASK band edges of the film's bulk crystal in VASP (12 atoms): 110 s on 32 vCPUs (AMD EPYC).", "HSE06 band edges of the film's bulk crystal in VASP (12 atoms): 2,856 s on 32 vCPUs (AMD EPYC).", "r²SCAN+rVV10 Berry phases and PBEsol optical permittivity of the film's bulk crystal in VASP (12 atoms): 1,084 s on 32 vCPUs (AMD EPYC).", "r²SCAN+rVV10 relaxation of an electrode's bulk crystal in VASP (2 atoms): 716 s on 16 vCPUs (AMD EPYC).", "search for an interface's structure with the learned potential PET-MAD, 2 runs (112 atoms): 458 to 530 s each on 32 vCPUs (AMD EPYC, Intel Xeon).", "first relaxation of a capacitor with the learned potential PET-MAD, 8 runs (148 to 184 atoms): 21 to 42 s each on 8 vCPUs (AMD EPYC, Intel Xeon).", "r²SCAN+rVV10 relaxation of a capacitor in VASP, with steps from PET-MAD, 9 runs (148 to 184 atoms): 1,615 to 6,374 s each on 32 vCPUs (AMD EPYC).", "r²SCAN+rVV10 single point of a capacitor in VASP, with Bader charges by critic2 (184 atoms): 1,573 s on 32 vCPUs (Intel Xeon).", "PBEsol, LDA, RPBE single points of a capacitor in VASP (184 atoms): 2,058 s on 32 vCPUs (AMD EPYC).", "PBEsol single point of a capacitor in VASP (184 atoms): 1,007 s on 32 vCPUs (Intel Xeon).", "r²SCAN+rVV10 single point of a capacitor with spin in VASP (184 atoms): 3,758 s on 32 vCPUs (AMD EPYC).", "TASK single point of a capacitor in VASP (184 atoms): 2,832 s on 32 vCPUs (AMD EPYC).", "r²SCAN+rVV10 band edges and Berry phase of a crystal that repeats the film's middle in VASP (12 atoms): 110 s on 32 vCPUs (AMD EPYC)."]}